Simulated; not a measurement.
{"material": "amorphous Al₀.₈Si₀.₂O₁.₃₇N₀.₁₅ on GaN", "family": "amorphous insulators on GaN and silicon carbide", "design": {"channel": "GaN", "host": "Al", "guest": "Si", "share": 0.2, "nitrogen": 0.1}, "what": "one periodic stack of amorphous Al₀.₈Si₀.₂O₁.₃₇N₀.₁₅ and GaN(0001), with two interfaces", "formula": "Al40Ga120H18N128O77Si10", "method": "Quenched from the melt with the learned potential PET-MAD, and partly relaxed in r²SCAN with the channel's inner planes held. The barriers use this stack's line-up, HSE06 edges for the channel, and dielectric-dependent PBE0 edges for the vibrating glass. The channel is two mirrored halves, whose backs are capped with hydrogen and face each other across a gap.", "check_against_measurements": {"summary": "Barriers for holes were compared with 18 photoemission values from three groups, mostly of simple oxides on GaN. A change of insulator within one group's values was 0.63 eV off, against 1.03 eV for predicting no change, but among the metal oxides alone it was hardly better than predicting no change. Barriers for electrons failed the same check (1.6 eV off, no better than no change), and oxynitrides, the interface's own dipole and the other properties are unchecked.", "properties": {"barrier for holes": {"bar": "missed, with an error in a change of 0.63 eV, where 0.5 was allowed and predicting no change gives 1.03", "least_change_taken_as_resolved": "0.65 eV"}}, "failed": {"barrier for electrons": "an error in a change of 1.63 eV, against a bar of 0.50 and 1.60 for predicting no change"}}, "known_limit": "Against 12 measured cases on GaN and SiC, ten of this method's conduction edges were within about 0.8 eV, as often high as low. MgO's was about 3 eV too low, and that of an oxide of Al and Ti 1.5 eV too high. So a change in the barrier for electrons between insulators was no better than predicting none.", "caveats": ["By our own rule, a cell is partly crystallised if its cations' strongest Bragg peak is over half a perfect crystal's. Glassy ones have 0.15 to 0.4 of it, and some lie between.", "The hybrid's gaps of these glasses can miss those of real films by about 2 eV either way. Silica's is 9.9 eV against a measured 8.9 (Afanas'ev and Stesmans, 2000), and MgO's barriers on GaN are 2.3 eV for holes and 0.1 for electrons, against a measured 1.2 and 2.8 (Supardan and colleagues, 2019)."], "against_photoemission": "This very pair wasn't compared. In the check's Al₂O₃ on GaN, the insulator's conduction edge over the channel's valence edge is 0.13 eV above the median of 3 series of measurements (whose values span 0.8 eV), and the barrier for holes is within 0.1 eV of the median of 2 series of measurements (whose values span 0.8 eV). Nitrogen moves the valence edge, and this design may miss by another amount.", "quench_ps": 13.8, "partly_crystallised": false, "strongest_bragg_peak_of_the_cations": 0.161, "barriers_ev": {"electrons": 2.489, "holes": 1.375}, "r2scan_gap_at_one_k_point_ev": 1.025, "largest_force_left_ev_angstrom": 0.048, "structure_from_learned_potential": {"lattice_angstrom": [[9.567, 5.524, 0.0], [-9.567, 5.524, 0.0], [0.0, 0.0, 45.018]], "sites_fractional": [["Ga", 0.9979, 0.4909, 0.6224], ["Ga", 0.1639, 0.8222, 0.6221], ["Ga", 0.992, 0.9929, 0.6179], ["Ga", 0.1582, 0.3226, 0.6212], ["Ga", 0.3347, 0.664, 0.6205], ["Ga", 0.3251, 0.1523, 0.6252], ["Ga", 0.4963, 0.4914, 0.6199], ["Ga", 0.662, 0.8255, 0.621], ["Ga", 0.4984, 0.9954, 0.6228], ["Ga", 0.6616, 0.3334, 0.6292], ["Ga", 0.8293, 0.6586, 0.624], ["Ga", 0.8254, 0.1643, 0.6247], ["N", 0.1643, 0.6578, 0.6083], ["N", 0.3291, 0.9893, 0.6095], ["N", 0.163, 0.1591, 0.6068], ["N", 0.3277, 0.4934, 0.6092], ["N", 0.4979, 0.8297, 0.6073], ["N", 0.4941, 0.3211, 0.6094], ["N", 0.6666, 0.6607, 0.6081], ["N", 0.8245, 0.9974, 0.6084], ["N", 0.6608, 0.1668, 0.6101], ["N", 0.8318, 0.4957, 0.6101], ["N", 0.9966, 0.8247, 0.6095], ["N", 0.9927, 0.3245, 0.6081], ["Ga", 0.166, 0.6653, 0.565], ["Ga", 0.3334, 0.9996, 0.5659], ["Ga", 0.1678, 0.1665, 0.5646], ["Ga", 0.3325, 0.4989, 0.5651], ["Ga", 0.4999, 0.8338, 0.5646], ["Ga", 0.5001, 0.33, 0.5663], ["Ga", 0.6674, 0.6661, 0.565], ["Ga", 0.8314, 0.001, 0.565], ["Ga", 0.6661, 0.168, 0.5667], ["Ga", 0.832, 0.4985, 0.5664], ["Ga", 0.9994, 0.8311, 0.5652], ["Ga", 0.9985, 0.3318, 0.5652], ["N", 0.0, 0.5, 0.5513], ["N", 0.1667, 0.8333, 0.5513], ["N", 0.0, 0.0, 0.5513], ["N", 0.1667, 0.3333, 0.5513], ["N", 0.3333, 0.6667, 0.5513], ["N", 0.3333, 0.1667, 0.5513], ["N", 0.5, 0.5, 0.5513], ["N", 0.6667, 0.8333, 0.5513], ["N", 0.5, 0.0, 0.5513], ["N", 0.6667, 0.3333, 0.5513], ["N", 0.8333, 0.6667, 0.5513], ["N", 0.8333, 0.1667, 0.5513], ["Ga", 0.0, 0.5, 0.5079], ["Ga", 0.1667, 0.8333, 0.5079], ["Ga", 0.0, 0.0, 0.5079], ["Ga", 0.1667, 0.3333, 0.5079], ["Ga", 0.3333, 0.6667, 0.5079], ["Ga", 0.3333, 0.1667, 0.5079], ["Ga", 0.5, 0.5, 0.5079], ["Ga", 0.6667, 0.8333, 0.5079], ["Ga", 0.5, 0.0, 0.5079], ["Ga", 0.6667, 0.3333, 0.5079], ["Ga", 0.8333, 0.6667, 0.5079], ["Ga", 0.8333, 0.1667, 0.5079], ["N", 0.1667, 0.6667, 0.4936], ["N", 0.3333, 1.0, 0.4936], ["N", 0.1667, 0.1667, 0.4936], ["N", 0.3333, 0.5, 0.4936], ["N", 0.5, 0.8333, 0.4936], ["N", 0.5, 0.3333, 0.4936], ["N", 0.6667, 0.6667, 0.4936], ["N", 0.8333, 1.0, 0.4936], ["N", 0.6667, 0.1667, 0.4936], ["N", 0.8333, 0.5, 0.4936], ["N", 0.0, 0.8333, 0.4936], ["N", 1.0, 0.3333, 0.4936], ["Ga", 0.1667, 0.6667, 0.4502], ["Ga", 0.3333, 1.0, 0.4502], ["Ga", 0.1667, 0.1667, 0.4502], ["Ga", 0.3333, 0.5, 0.4502], ["Ga", 0.5, 0.8333, 0.4502], ["Ga", 0.5, 0.3333, 0.4502], ["Ga", 0.6667, 0.6667, 0.4502], ["Ga", 0.8333, 1.0, 0.4502], ["Ga", 0.6667, 0.1667, 0.4502], ["Ga", 0.8333, 0.5, 0.4502], ["Ga", 0.0, 0.8333, 0.4502], ["Ga", 1.0, 0.3333, 0.4502], ["N", 0.0, 0.5, 0.436], ["N", 0.1667, 0.8333, 0.436], ["N", 0.0, 0.0, 0.436], ["N", 0.1667, 0.3333, 0.436], ["N", 0.3333, 0.6667, 0.436], ["N", 0.3333, 0.1667, 0.436], ["N", 0.5, 0.5, 0.436], ["N", 0.6667, 0.8333, 0.436], ["N", 0.5, 0.0, 0.436], ["N", 0.6667, 0.3333, 0.436], ["N", 0.8333, 0.6667, 0.436], ["N", 0.8333, 0.1667, 0.436], ["Ga", 0.0, 0.5, 0.3925], ["Ga", 0.1667, 0.8333, 0.3925], ["Ga", 0.0, 0.0, 0.3925], ["Ga", 0.1667, 0.3333, 0.3925], ["Ga", 0.3333, 0.6667, 0.3925], ["Ga", 0.3333, 0.1667, 0.3925], ["Ga", 0.5, 0.5, 0.3925], ["Ga", 0.6667, 0.8333, 0.3925], ["Ga", 0.5, 0.0, 0.3925], ["Ga", 0.6667, 0.3333, 0.3925], ["Ga", 0.8333, 0.6667, 0.3925], ["Ga", 0.8333, 0.1667, 0.3925], ["N", 0.1667, 0.6667, 0.3783], ["N", 0.3333, 1.0, 0.3783], ["N", 0.1667, 0.1667, 0.3783], ["N", 0.3333, 0.5, 0.3783], ["N", 0.5, 0.8333, 0.3783], ["N", 0.5, 0.3333, 0.3783], ["N", 0.6667, 0.6667, 0.3783], ["N", 0.8333, 1.0, 0.3783], ["N", 0.6667, 0.1667, 0.3783], ["N", 0.8333, 0.5, 0.3783], ["N", 0.0, 0.8333, 0.3783], ["N", 1.0, 0.3333, 0.3783], ["H", 0.3333, 1.0, 0.3556], ["H", 0.1667, 0.1667, 0.3556], ["H", 0.3333, 0.5, 0.3556], ["H", 0.5, 0.8333, 0.3556], ["H", 0.6667, 0.6667, 0.3556], ["H", 0.6667, 0.1667, 0.3556], ["H", 0.8333, 0.5, 0.3556], ["H", 0.0, 0.8333, 0.3556], ["H", 1.0, 0.3333, 0.3556], ["Ga", 0.0049, 0.506, 0.9999], ["Ga", 0.1767, 0.846, 0.0013], ["Ga", 0.0013, 0.0085, 0.0022], ["Ga", 0.1669, 0.3367, 0.0008], ["Ga", 0.3435, 0.6755, 0.9971], ["Ga", 0.3347, 0.1773, 0.0021], ["Ga", 0.5009, 0.5083, 0.0004], ["Ga", 0.6725, 0.8465, 0.9977], ["Ga", 0.514, 0.0129, 0.9987], ["Ga", 0.6739, 0.3466, 0.9996], ["Ga", 0.8437, 0.6776, 0.001], ["Ga", 0.8372, 0.1745, 0.0029], ["N", 0.1746, 0.6748, 0.0122], ["N", 0.3436, 0.0115, 0.0148], ["N", 0.1676, 0.1718, 0.0161], ["N", 0.3342, 0.5053, 0.014], ["N", 0.5055, 0.8407, 0.0137], ["N", 0.5074, 0.3448, 0.0139], ["N", 0.6731, 0.6763, 0.0119], ["N", 0.8339, 0.0034, 0.0159], ["N", 0.6742, 0.1826, 0.015], ["N", 0.8391, 0.5093, 0.0145], ["N", 0.0068, 0.8424, 0.015], ["N", 0.0049, 0.3423, 0.0151], ["Ga", 0.1686, 0.6677, 0.0568], ["Ga", 0.3356, 0.0016, 0.0577], ["Ga", 0.1667, 0.1671, 0.0586], ["Ga", 0.3331, 0.5009, 0.0574], ["Ga", 0.5007, 0.8342, 0.0569], ["Ga", 0.5017, 0.3349, 0.0577], ["Ga", 0.6677, 0.6688, 0.0569], ["Ga", 0.8325, 0.9993, 0.0584], ["Ga", 0.6669, 0.1683, 0.0579], ["Ga", 0.834, 0.5005, 0.0578], ["Ga", 0.0011, 0.8346, 0.0582], ["Ga", 0.0008, 0.3345, 0.0581], ["N", 0.0, 0.5, 0.0719], ["N", 0.1667, 0.8333, 0.0719], ["N", 0.0, 0.0, 0.0719], ["N", 0.1667, 0.3333, 0.0719], ["N", 0.3333, 0.6667, 0.0719], ["N", 0.3333, 0.1667, 0.0719], ["N", 0.5, 0.5, 0.0719], ["N", 0.6667, 0.8333, 0.0719], ["N", 0.5, 0.0, 0.0719], ["N", 0.6667, 0.3333, 0.0719], ["N", 0.8333, 0.6667, 0.0719], ["N", 0.8333, 0.1667, 0.0719], ["Ga", 0.0, 0.5, 0.1154], ["Ga", 0.1667, 0.8333, 0.1154], ["Ga", 0.0, 0.0, 0.1154], ["Ga", 0.1667, 0.3333, 0.1154], ["Ga", 0.3333, 0.6667, 0.1154], ["Ga", 0.3333, 0.1667, 0.1154], ["Ga", 0.5, 0.5, 0.1154], ["Ga", 0.6667, 0.8333, 0.1154], ["Ga", 0.5, 0.0, 0.1154], ["Ga", 0.6667, 0.3333, 0.1154], ["Ga", 0.8333, 0.6667, 0.1154], ["Ga", 0.8333, 0.1667, 0.1154], ["N", 0.1667, 0.6667, 0.1296], ["N", 0.3333, 1.0, 0.1296], ["N", 0.1667, 0.1667, 0.1296], ["N", 0.3333, 0.5, 0.1296], ["N", 0.5, 0.8333, 0.1296], ["N", 0.5, 0.3333, 0.1296], ["N", 0.6667, 0.6667, 0.1296], ["N", 0.8333, 1.0, 0.1296], ["N", 0.6667, 0.1667, 0.1296], ["N", 0.8333, 0.5, 0.1296], ["N", 0.0, 0.8333, 0.1296], ["N", 1.0, 0.3333, 0.1296], ["Ga", 0.1667, 0.6667, 0.1731], ["Ga", 0.3333, 1.0, 0.1731], ["Ga", 0.1667, 0.1667, 0.1731], ["Ga", 0.3333, 0.5, 0.1731], ["Ga", 0.5, 0.8333, 0.1731], ["Ga", 0.5, 0.3333, 0.1731], ["Ga", 0.6667, 0.6667, 0.1731], ["Ga", 0.8333, 1.0, 0.1731], ["Ga", 0.6667, 0.1667, 0.1731], ["Ga", 0.8333, 0.5, 0.1731], ["Ga", 0.0, 0.8333, 0.1731], ["Ga", 1.0, 0.3333, 0.1731], ["N", 0.0, 0.5, 0.1873], ["N", 0.1667, 0.8333, 0.1873], ["N", 0.0, 0.0, 0.1873], ["N", 0.1667, 0.3333, 0.1873], ["N", 0.3333, 0.6667, 0.1873], ["N", 0.3333, 0.1667, 0.1873], ["N", 0.5, 0.5, 0.1873], ["N", 0.6667, 0.8333, 0.1873], ["N", 0.5, 0.0, 0.1873], ["N", 0.6667, 0.3333, 0.1873], ["N", 0.8333, 0.6667, 0.1873], ["N", 0.8333, 0.1667, 0.1873], ["Ga", 0.0, 0.5, 0.2308], ["Ga", 0.1667, 0.8333, 0.2308], ["Ga", 0.0, 0.0, 0.2308], ["Ga", 0.1667, 0.3333, 0.2308], ["Ga", 0.3333, 0.6667, 0.2308], ["Ga", 0.3333, 0.1667, 0.2308], ["Ga", 0.5, 0.5, 0.2308], ["Ga", 0.6667, 0.8333, 0.2308], ["Ga", 0.5, 0.0, 0.2308], ["Ga", 0.6667, 0.3333, 0.2308], ["Ga", 0.8333, 0.6667, 0.2308], ["Ga", 0.8333, 0.1667, 0.2308], ["N", 0.1667, 0.6667, 0.245], ["N", 0.3333, 1.0, 0.245], ["N", 0.1667, 0.1667, 0.245], ["N", 0.3333, 0.5, 0.245], ["N", 0.5, 0.8333, 0.245], ["N", 0.5, 0.3333, 0.245], ["N", 0.6667, 0.6667, 0.245], ["N", 0.8333, 1.0, 0.245], ["N", 0.6667, 0.1667, 0.245], ["N", 0.8333, 0.5, 0.245], ["N", 0.0, 0.8333, 0.245], ["N", 1.0, 0.3333, 0.245], ["H", 0.3333, 1.0, 0.2676], ["H", 0.1667, 0.1667, 0.2676], ["H", 0.3333, 0.5, 0.2676], ["H", 0.5, 0.8333, 0.2676], ["H", 0.6667, 0.6667, 0.2676], ["H", 0.6667, 0.1667, 0.2676], ["H", 0.8333, 0.5, 0.2676], ["H", 0.0, 0.8333, 0.2676], ["H", 1.0, 0.3333, 0.2676], ["O", 0.1677, 0.7856, 0.6638], ["O", 0.8459, 0.1015, 0.9145], ["Al", 0.5855, 0.4617, 0.9354], ["Al", 0.5435, 0.8465, 0.8761], ["O", 0.8436, 0.7401, 0.8606], ["O", 0.714, 0.2266, 0.7776], ["Si", 0.5119, 0.8177, 0.6768], ["O", 0.3925, 0.3217, 0.7081], ["Al", 0.4324, 0.8513, 0.8035], ["O", 0.2355, 0.758, 0.8092], ["O", 0.0793, 0.1203, 0.7083], ["Si", 0.8317, 0.8707, 0.8504], ["O", 0.6672, 0.8317, 0.8522], ["O", 0.224, 0.107, 0.861], ["O", 0.0123, 0.4589, 0.7632], ["O", 0.3907, 0.9144, 0.7678], ["O", 0.7478, 0.19, 0.8461], ["N", 0.2224, 0.0852, 0.6633], ["O", 0.2236, 0.4369, 0.8033], ["Si", 0.4917, 0.4849, 0.6929], ["Al", 0.6239, 0.3216, 0.7812], ["O", 0.341, 0.1897, 0.9614], ["Al", 0.3114, 0.4041, 0.7321], ["O", 0.3396, 0.0375, 0.816], ["Al", 0.2384, 0.7294, 0.848], ["O", 0.4932, 0.5154, 0.9585], ["O", 0.3791, 0.6671, 0.9574], ["Si", 0.7747, 0.5205, 0.6925], ["O", 0.9804, 0.9943, 0.9606], ["O", 0.4601, 0.7112, 0.7936], ["O", 0.8342, 0.1434, 0.9638], ["O", 0.8619, 0.4731, 0.8527], ["Al", 0.2947, 0.1267, 0.791], ["Al", 0.6904, 0.322, 0.8547], ["O", 0.9351, 0.1942, 0.7957], ["O", 0.2504, 0.4587, 0.9143], ["O", 0.4793, 0.1645, 0.8613], ["O", 0.5217, 0.8253, 0.712], ["N", 0.1383, 0.5775, 0.871], ["O", 0.7482, 0.0254, 0.7488], ["O", 0.5935, 0.1399, 0.7202], ["O", 0.6273, 0.7877, 0.6612], ["O", 0.357, 0.0475, 0.9124], ["O", 0.6316, 0.3492, 0.8187], ["Al", 0.9805, 0.1493, 0.9423], ["Al", 0.756, 0.1424, 0.8089], ["N", 0.292, 0.025, 0.7166], ["O", 0.679, 0.2686, 0.8956], ["Al", 0.627, 0.1582, 0.6789], ["O", 0.6616, 0.8528, 0.9552], ["O", 0.7116, 0.437, 0.9559], ["Al", 0.1059, 0.9878, 0.7355], ["O", 0.071, 0.9076, 0.9079], ["Si", 0.324, 0.0496, 0.8508], ["Al", 0.9741, 0.0526, 0.7931], ["Al", 0.3685, 0.0455, 0.9513], ["O", 0.6728, 0.7315, 0.7566], ["Al", 0.2755, 0.3106, 0.9336], ["Si", 0.8806, 0.5473, 0.9435], ["O", 0.4499, 0.2, 0.7674], ["Al", 0.4971, 0.2078, 0.8991], ["O", 0.1532, 0.15, 0.8042], ["Al", 0.0797, 0.362, 0.7778], ["O", 0.1563, 0.316, 0.7494], ["O", 0.9062, 0.7004, 0.959], ["O", 0.2439, 0.8855, 0.8639], ["O", 0.4515, 0.4862, 0.7594], ["Al", 0.43, 0.0554, 0.7432], ["Al", 0.4135, 0.5314, 0.7966], ["Si", 0.9631, 0.5013, 0.8805], ["Al", 0.2164, 0.8781, 0.9031], ["O", 0.1182, 0.2696, 0.6604], ["O", 0.3524, 0.6979, 0.6633], ["Al", 0.8682, 0.8323, 0.6853], ["N", 0.8944, 0.5687, 0.9066], ["O", 0.9797, 0.0164, 0.7556], ["Al", 0.2197, 0.301, 0.8274], ["Al", 0.6781, 0.0222, 0.9391], ["O", 0.1232, 0.1752, 0.9155], ["Al", 0.8951, 0.3629, 0.6866], ["O", 0.0424, 0.4863, 0.6629], ["O", 0.4729, 0.7166, 0.9044], ["O", 0.8423, 0.899, 0.8128], ["O", 0.1432, 0.2934, 0.9613], ["O", 0.6272, 0.4573, 0.8675], ["Si", 0.0969, 0.1248, 0.6726], ["Al", 0.1812, 0.6396, 0.6795], ["Si", 0.6251, 0.569, 0.7493], ["O", 0.507, 0.4667, 0.659], ["Al", 0.1787, 0.9176, 0.6864], ["O", 0.891, 0.2407, 0.7178], ["N", 0.6498, 0.5526, 0.7111], ["Al", 0.3713, 0.1716, 0.6899], ["O", 0.3882, 0.5367, 0.7049], ["O", 0.6883, 0.4871, 0.7663], ["N", 0.8929, 0.5043, 0.7135], ["O", 0.6141, 0.9996, 0.8971], ["O", 0.4241, 0.813, 0.8464], ["O", 0.448, 0.3278, 0.9152], ["Al", 0.9168, 0.0872, 0.7267], ["Al", 0.0888, 0.063, 0.886], ["Al", 0.6651, 0.8561, 0.7334], ["O", 0.5345, 0.9695, 0.664], ["O", 0.1501, 0.3009, 0.8602], ["O", 0.1802, 0.9751, 0.7702], ["O", 0.9806, 0.501, 0.9594], ["N", 0.5285, 0.0395, 0.9578], ["O", 0.4841, 0.1668, 0.6633], ["Al", 0.6389, 0.7962, 0.8095], ["O", 0.1903, 0.9057, 0.9616], ["Al", 0.7447, 0.1789, 0.742], ["O", 0.9538, 0.981, 0.6595], ["Al", 0.0288, 0.8776, 0.946], ["Si", 0.0304, 0.5735, 0.7383], ["Al", 0.1338, 0.4118, 0.8834], ["Al", 0.5717, 0.461, 0.8317], ["Al", 0.2992, 0.6411, 0.9218], ["O", 0.8061, 0.9149, 0.7081], ["O", 0.3972, 0.3667, 0.818], ["O", 0.7999, 0.1893, 0.6651], ["O", 0.1685, 0.6183, 0.717], ["Al", 0.7662, 0.6041, 0.8861], ["O", 0.0638, 0.7149, 0.7555], ["O", 0.5923, 0.6122, 0.8144], ["Al", 0.7766, 0.1737, 0.8877], ["O", 0.9403, 0.0138, 0.865], ["O", 0.2312, 0.7496, 0.9195], ["O", 0.6671, 0.6252, 0.9168], ["Al", 0.549, 0.6881, 0.9375], ["O", 0.6278, 0.961, 0.8047], ["O", 0.0189, 0.8587, 0.7057], ["N", 0.7312, 0.3752, 0.6706], ["O", 0.949, 0.3476, 0.8911], ["Al", 0.2031, 0.8279, 0.777], ["O", 0.8299, 0.6668, 0.6677]]}, "structure_after_r2scan": {"lattice_angstrom": [[9.567, 5.524, 0.0], [-9.567, 5.524, 0.0], [0.0, 0.0, 45.018]], "sites_fractional": [["Ga", 0.9969, 0.4904, 0.6225], ["Ga", 0.1627, 0.8217, 0.6224], ["Ga", 0.9909, 0.9924, 0.6181], ["Ga", 0.1569, 0.3216, 0.6215], ["Ga", 0.333, 0.6633, 0.6209], ["Ga", 0.3248, 0.1514, 0.6259], ["Ga", 0.4948, 0.4907, 0.6202], ["Ga", 0.6604, 0.8249, 0.6213], ["Ga", 0.4974, 0.9947, 0.6228], ["Ga", 0.6607, 0.3334, 0.6289], ["Ga", 0.8279, 0.6581, 0.6241], ["Ga", 0.8243, 0.1642, 0.6249], ["N", 0.1634, 0.6577, 0.6083], ["N", 0.3281, 0.9888, 0.6097], ["N", 0.1622, 0.1586, 0.607], ["N", 0.3262, 0.4929, 0.6092], ["N", 0.4964, 0.8287, 0.6074], ["N", 0.493, 0.321, 0.6093], ["N", 0.665, 0.6601, 0.6083], ["N", 0.8232, 0.9968, 0.6084], ["N", 0.6594, 0.166, 0.61], ["N", 0.8315, 0.496, 0.61], ["N", 0.9956, 0.8243, 0.6095], ["N", 0.9918, 0.3242, 0.6081], ["Ga", 0.1659, 0.6653, 0.5651], ["Ga", 0.3332, 0.9997, 0.566], ["Ga", 0.1678, 0.1666, 0.5648], ["Ga", 0.3322, 0.4988, 0.5653], ["Ga", 0.4998, 0.8337, 0.5647], ["Ga", 0.4998, 0.33, 0.5664], ["Ga", 0.6672, 0.666, 0.5651], ["Ga", 0.8311, 0.001, 0.5652], ["Ga", 0.6659, 0.1679, 0.5667], ["Ga", 0.8321, 0.4987, 0.5664], ["Ga", 0.9993, 0.8311, 0.5654], ["Ga", 0.9984, 0.3317, 0.5653], ["N", 0.0, 0.5, 0.5513], ["N", 0.1667, 0.8333, 0.5513], ["N", 0.0, 0.0, 0.5513], ["N", 0.1667, 0.3333, 0.5513], ["N", 0.3333, 0.6667, 0.5513], ["N", 0.3333, 0.1667, 0.5513], ["N", 0.5, 0.5, 0.5513], ["N", 0.6667, 0.8333, 0.5513], ["N", 0.5, 0.0, 0.5513], ["N", 0.6667, 0.3333, 0.5513], ["N", 0.8333, 0.6667, 0.5513], ["N", 0.8333, 0.1667, 0.5513], ["Ga", 0.0, 0.5, 0.5079], ["Ga", 0.1667, 0.8333, 0.5079], ["Ga", 0.0, 0.0, 0.5079], ["Ga", 0.1667, 0.3333, 0.5079], ["Ga", 0.3333, 0.6667, 0.5079], ["Ga", 0.3333, 0.1667, 0.5079], ["Ga", 0.5, 0.5, 0.5079], ["Ga", 0.6667, 0.8333, 0.5079], ["Ga", 0.5, 0.0, 0.5079], ["Ga", 0.6667, 0.3333, 0.5079], ["Ga", 0.8333, 0.6667, 0.5079], ["Ga", 0.8333, 0.1667, 0.5079], ["N", 0.1667, 0.6667, 0.4936], ["N", 0.3333, 1.0, 0.4936], ["N", 0.1667, 0.1667, 0.4936], ["N", 0.3333, 0.5, 0.4936], ["N", 0.5, 0.8333, 0.4936], ["N", 0.5, 0.3333, 0.4936], ["N", 0.6667, 0.6667, 0.4936], ["N", 0.8333, 1.0, 0.4936], ["N", 0.6667, 0.1667, 0.4936], ["N", 0.8333, 0.5, 0.4936], ["N", 0.0, 0.8333, 0.4936], ["N", 1.0, 0.3333, 0.4936], ["Ga", 0.1667, 0.6667, 0.4502], ["Ga", 0.3333, 1.0, 0.4502], ["Ga", 0.1667, 0.1667, 0.4502], ["Ga", 0.3333, 0.5, 0.4502], ["Ga", 0.5, 0.8333, 0.4502], ["Ga", 0.5, 0.3333, 0.4502], ["Ga", 0.6667, 0.6667, 0.4502], ["Ga", 0.8333, 1.0, 0.4502], ["Ga", 0.6667, 0.1667, 0.4502], ["Ga", 0.8333, 0.5, 0.4502], ["Ga", 0.0, 0.8333, 0.4502], ["Ga", 1.0, 0.3333, 0.4502], ["N", 0.0, 0.5, 0.436], ["N", 0.1667, 0.8333, 0.436], ["N", 0.0, 0.0, 0.436], ["N", 0.1667, 0.3333, 0.436], ["N", 0.3333, 0.6667, 0.436], ["N", 0.3333, 0.1667, 0.436], ["N", 0.5, 0.5, 0.436], ["N", 0.6667, 0.8333, 0.436], ["N", 0.5, 0.0, 0.436], ["N", 0.6667, 0.3333, 0.436], ["N", 0.8333, 0.6667, 0.436], ["N", 0.8333, 0.1667, 0.436], ["Ga", 0.0, 0.5, 0.3925], ["Ga", 0.1667, 0.8333, 0.3925], ["Ga", 0.0, 0.0, 0.3925], ["Ga", 0.1667, 0.3333, 0.3925], ["Ga", 0.3333, 0.6667, 0.3925], ["Ga", 0.3333, 0.1667, 0.3925], ["Ga", 0.5, 0.5, 0.3925], ["Ga", 0.6667, 0.8333, 0.3925], ["Ga", 0.5, 0.0, 0.3925], ["Ga", 0.6667, 0.3333, 0.3925], ["Ga", 0.8333, 0.6667, 0.3925], ["Ga", 0.8333, 0.1667, 0.3925], ["N", 0.1667, 0.6667, 0.3783], ["N", 0.3333, 1.0, 0.3783], ["N", 0.1667, 0.1667, 0.3783], ["N", 0.3333, 0.5, 0.3783], ["N", 0.5, 0.8333, 0.3783], ["N", 0.5, 0.3333, 0.3783], ["N", 0.6667, 0.6667, 0.3783], ["N", 0.8333, 1.0, 0.3783], ["N", 0.6667, 0.1667, 0.3783], ["N", 0.8333, 0.5, 0.3783], ["N", 0.0, 0.8333, 0.3783], ["N", 1.0, 0.3333, 0.3783], ["H", 0.3333, 1.0, 0.3556], ["H", 0.1667, 0.1667, 0.3556], ["H", 0.3333, 0.5, 0.3556], ["H", 0.5, 0.8333, 0.3556], ["H", 0.6667, 0.6667, 0.3556], ["H", 0.6667, 0.1667, 0.3556], ["H", 0.8333, 0.5, 0.3556], ["H", 0.0, 0.8333, 0.3556], ["H", 1.0, 0.3333, 0.3556], ["Ga", 0.0044, 0.5048, 0.9995], ["Ga", 0.1774, 0.8455, 0.0014], ["Ga", 0.0027, 0.0083, 0.0021], ["Ga", 0.1698, 0.3361, 1.0], ["Ga", 0.3435, 0.6739, 0.9973], ["Ga", 0.3417, 0.1752, 0.0023], ["Ga", 0.5016, 0.5078, 0.0013], ["Ga", 0.6737, 0.8449, 0.9979], ["Ga", 0.5149, 0.0089, 0.9989], ["Ga", 0.6725, 0.346, 0.9995], ["Ga", 0.8439, 0.6765, 0.0013], ["Ga", 0.8376, 0.1737, 0.0028], ["N", 0.1743, 0.6735, 0.0121], ["N", 0.3448, 0.0073, 0.0155], ["N", 0.1717, 0.1714, 0.0152], ["N", 0.3343, 0.5044, 0.0142], ["N", 0.5067, 0.8374, 0.0141], ["N", 0.5095, 0.3465, 0.015], ["N", 0.6745, 0.6762, 0.0125], ["N", 0.8353, 0.0029, 0.0159], ["N", 0.6745, 0.1818, 0.0148], ["N", 0.8395, 0.5085, 0.0146], ["N", 0.0075, 0.842, 0.015], ["N", 0.0069, 0.3416, 0.0146], ["Ga", 0.1685, 0.6675, 0.0566], ["Ga", 0.3355, 0.0009, 0.0579], ["Ga", 0.1672, 0.1673, 0.0581], ["Ga", 0.3327, 0.5006, 0.0574], ["Ga", 0.5007, 0.8338, 0.0569], ["Ga", 0.5019, 0.3351, 0.058], ["Ga", 0.668, 0.6689, 0.057], ["Ga", 0.8326, 0.9992, 0.0583], ["Ga", 0.6667, 0.1684, 0.0577], ["Ga", 0.8338, 0.5003, 0.0577], ["Ga", 0.0012, 0.8347, 0.0581], ["Ga", 0.0012, 0.3346, 0.0577], ["N", 0.0, 0.5, 0.0719], ["N", 0.1667, 0.8333, 0.0719], ["N", 0.0, 0.0, 0.0719], ["N", 0.1667, 0.3333, 0.0719], ["N", 0.3333, 0.6667, 0.0719], ["N", 0.3333, 0.1667, 0.0719], ["N", 0.5, 0.5, 0.0719], ["N", 0.6667, 0.8333, 0.0719], ["N", 0.5, 0.0, 0.0719], ["N", 0.6667, 0.3333, 0.0719], ["N", 0.8333, 0.6667, 0.0719], ["N", 0.8333, 0.1667, 0.0719], ["Ga", 0.0, 0.5, 0.1154], ["Ga", 0.1667, 0.8333, 0.1154], ["Ga", 0.0, 0.0, 0.1154], ["Ga", 0.1667, 0.3333, 0.1154], ["Ga", 0.3333, 0.6667, 0.1154], ["Ga", 0.3333, 0.1667, 0.1154], ["Ga", 0.5, 0.5, 0.1154], ["Ga", 0.6667, 0.8333, 0.1154], ["Ga", 0.5, 0.0, 0.1154], ["Ga", 0.6667, 0.3333, 0.1154], ["Ga", 0.8333, 0.6667, 0.1154], ["Ga", 0.8333, 0.1667, 0.1154], ["N", 0.1667, 0.6667, 0.1296], ["N", 0.3333, 1.0, 0.1296], ["N", 0.1667, 0.1667, 0.1296], ["N", 0.3333, 0.5, 0.1296], ["N", 0.5, 0.8333, 0.1296], ["N", 0.5, 0.3333, 0.1296], ["N", 0.6667, 0.6667, 0.1296], ["N", 0.8333, 1.0, 0.1296], ["N", 0.6667, 0.1667, 0.1296], ["N", 0.8333, 0.5, 0.1296], ["N", 0.0, 0.8333, 0.1296], ["N", 1.0, 0.3333, 0.1296], ["Ga", 0.1667, 0.6667, 0.1731], ["Ga", 0.3333, 1.0, 0.1731], ["Ga", 0.1667, 0.1667, 0.1731], ["Ga", 0.3333, 0.5, 0.1731], ["Ga", 0.5, 0.8333, 0.1731], ["Ga", 0.5, 0.3333, 0.1731], ["Ga", 0.6667, 0.6667, 0.1731], ["Ga", 0.8333, 1.0, 0.1731], ["Ga", 0.6667, 0.1667, 0.1731], ["Ga", 0.8333, 0.5, 0.1731], ["Ga", 0.0, 0.8333, 0.1731], ["Ga", 1.0, 0.3333, 0.1731], ["N", 0.0, 0.5, 0.1873], ["N", 0.1667, 0.8333, 0.1873], ["N", 0.0, 0.0, 0.1873], ["N", 0.1667, 0.3333, 0.1873], ["N", 0.3333, 0.6667, 0.1873], ["N", 0.3333, 0.1667, 0.1873], ["N", 0.5, 0.5, 0.1873], ["N", 0.6667, 0.8333, 0.1873], ["N", 0.5, 0.0, 0.1873], ["N", 0.6667, 0.3333, 0.1873], ["N", 0.8333, 0.6667, 0.1873], ["N", 0.8333, 0.1667, 0.1873], ["Ga", 0.0, 0.5, 0.2308], ["Ga", 0.1667, 0.8333, 0.2308], ["Ga", 0.0, 0.0, 0.2308], ["Ga", 0.1667, 0.3333, 0.2308], ["Ga", 0.3333, 0.6667, 0.2308], ["Ga", 0.3333, 0.1667, 0.2308], ["Ga", 0.5, 0.5, 0.2308], ["Ga", 0.6667, 0.8333, 0.2308], ["Ga", 0.5, 0.0, 0.2308], ["Ga", 0.6667, 0.3333, 0.2308], ["Ga", 0.8333, 0.6667, 0.2308], ["Ga", 0.8333, 0.1667, 0.2308], ["N", 0.1667, 0.6667, 0.245], ["N", 0.3333, 1.0, 0.245], ["N", 0.1667, 0.1667, 0.245], ["N", 0.3333, 0.5, 0.245], ["N", 0.5, 0.8333, 0.245], ["N", 0.5, 0.3333, 0.245], ["N", 0.6667, 0.6667, 0.245], ["N", 0.8333, 1.0, 0.245], ["N", 0.6667, 0.1667, 0.245], ["N", 0.8333, 0.5, 0.245], ["N", 0.0, 0.8333, 0.245], ["N", 1.0, 0.3333, 0.245], ["H", 0.3333, 1.0, 0.2676], ["H", 0.1667, 0.1667, 0.2676], ["H", 0.3333, 0.5, 0.2676], ["H", 0.5, 0.8333, 0.2676], ["H", 0.6667, 0.6667, 0.2676], ["H", 0.6667, 0.1667, 0.2676], ["H", 0.8333, 0.5, 0.2676], ["H", 0.0, 0.8333, 0.2676], ["H", 1.0, 0.3333, 0.2676], ["O", 0.1632, 0.7832, 0.6641], ["O", 0.842, 0.1032, 0.9143], ["Al", 0.573, 0.4534, 0.9366], ["Al", 0.5377, 0.8447, 0.876], ["O", 0.8339, 0.7356, 0.861], ["O", 0.7047, 0.2231, 0.7777], ["Si", 0.5084, 0.8172, 0.677], ["O", 0.385, 0.3181, 0.7085], ["Al", 0.4269, 0.8506, 0.8035], ["O", 0.2308, 0.759, 0.8086], ["O", 0.0733, 0.1172, 0.7084], ["Si", 0.8241, 0.8668, 0.8503], ["O", 0.66, 0.8291, 0.852], ["O", 0.2168, 0.1071, 0.8611], ["O", 0.0001, 0.455, 0.7632], ["O", 0.3854, 0.9128, 0.7674], ["O", 0.7369, 0.1882, 0.8462], ["N", 0.2167, 0.0824, 0.6634], ["O", 0.2161, 0.4373, 0.8022], ["Si", 0.4835, 0.4807, 0.6932], ["Al", 0.6147, 0.3187, 0.7813], ["O", 0.3805, 0.1906, 0.9633], ["Al", 0.3039, 0.4019, 0.7325], ["O", 0.3348, 0.0388, 0.8159], ["Al", 0.2304, 0.7307, 0.8473], ["O", 0.4941, 0.5192, 0.96], ["O", 0.3751, 0.6635, 0.9574], ["Si", 0.7679, 0.5187, 0.6922], ["O", 0.983, 0.9957, 0.9604], ["O", 0.4546, 0.7108, 0.7939], ["O", 0.8348, 0.1403, 0.964], ["O", 0.8424, 0.4701, 0.8527], ["Al", 0.2853, 0.1211, 0.7904], ["Al", 0.6739, 0.3155, 0.8548], ["O", 0.9278, 0.1928, 0.7958], ["O", 0.2379, 0.4643, 0.9118], ["O", 0.4707, 0.1653, 0.8614], ["O", 0.5169, 0.824, 0.7121], ["N", 0.1209, 0.5772, 0.8685], ["O", 0.7433, 0.0249, 0.7488], ["O", 0.5879, 0.1386, 0.72], ["O", 0.6236, 0.7867, 0.6613], ["O", 0.3538, 0.0459, 0.9125], ["O", 0.6171, 0.3457, 0.8187], ["Al", 0.9774, 0.1474, 0.9419], ["Al", 0.7486, 0.141, 0.8092], ["N", 0.285, 0.0211, 0.7167], ["O", 0.6647, 0.2654, 0.8962], ["Al", 0.6218, 0.1577, 0.6789], ["O", 0.6639, 0.8485, 0.9554], ["O", 0.7058, 0.4351, 0.9562], ["Al", 0.0971, 0.9826, 0.7358], ["O", 0.0676, 0.907, 0.9079], ["Si", 0.3165, 0.0501, 0.8505], ["Al", 0.9682, 0.0522, 0.7932], ["Al", 0.3743, 0.0365, 0.9511], ["O", 0.6685, 0.7293, 0.756], ["Al", 0.2613, 0.3255, 0.9281], ["Si", 0.8741, 0.5458, 0.9434], ["O", 0.441, 0.1969, 0.7671], ["Al", 0.4833, 0.2104, 0.8991], ["O", 0.1488, 0.1502, 0.804], ["Al", 0.0711, 0.361, 0.7775], ["O", 0.1457, 0.3141, 0.7487], ["O", 0.9029, 0.6996, 0.9592], ["O", 0.2371, 0.8867, 0.8634], ["O", 0.4452, 0.4844, 0.7595], ["Al", 0.4244, 0.0537, 0.743], ["Al", 0.4083, 0.5319, 0.7968], ["Si", 0.9492, 0.5015, 0.8793], ["Al", 0.2129, 0.8785, 0.9026], ["O", 0.1126, 0.2667, 0.6604], ["O", 0.3489, 0.6975, 0.6635], ["Al", 0.8619, 0.8307, 0.6854], ["N", 0.8859, 0.5681, 0.9066], ["O", 0.9736, 0.015, 0.7558], ["Al", 0.212, 0.3032, 0.8267], ["Al", 0.6775, 0.0165, 0.9389], ["O", 0.1147, 0.1744, 0.9142], ["Al", 0.8897, 0.3622, 0.6867], ["O", 0.0387, 0.485, 0.663], ["O", 0.4717, 0.7152, 0.9047], ["O", 0.8373, 0.898, 0.8128], ["O", 0.1468, 0.2965, 0.96], ["O", 0.6118, 0.4532, 0.8682], ["Si", 0.0916, 0.1224, 0.6728], ["Al", 0.177, 0.6372, 0.68], ["Si", 0.6187, 0.5661, 0.7493], ["O", 0.4953, 0.4606, 0.6592], ["Al", 0.1719, 0.9145, 0.6867], ["O", 0.8843, 0.2397, 0.7177], ["N", 0.6424, 0.5495, 0.7109], ["Al", 0.3648, 0.1682, 0.6903], ["O", 0.3806, 0.5332, 0.7051], ["O", 0.6818, 0.4831, 0.7659], ["N", 0.8864, 0.5027, 0.713], ["O", 0.6104, 0.9966, 0.8971], ["O", 0.4163, 0.8114, 0.8468], ["O", 0.4282, 0.3292, 0.9152], ["Al", 0.9123, 0.0876, 0.727], ["Al", 0.0801, 0.057, 0.8858], ["Al", 0.6608, 0.8553, 0.7336], ["O", 0.5312, 0.9687, 0.6641], ["O", 0.1389, 0.303, 0.8591], ["O", 0.1711, 0.9696, 0.7702], ["O", 0.9749, 0.4999, 0.9593], ["N", 0.5277, 0.0224, 0.9579], ["O", 0.4777, 0.1649, 0.6635], ["Al", 0.6331, 0.7958, 0.8096], ["O", 0.19, 0.9051, 0.9616], ["Al", 0.7385, 0.1778, 0.7422], ["O", 0.9492, 0.9783, 0.6595], ["Al", 0.028, 0.8759, 0.9461], ["Si", 0.0219, 0.5697, 0.7381], ["Al", 0.119, 0.4159, 0.8808], ["Al", 0.5663, 0.4644, 0.832], ["Al", 0.3, 0.646, 0.9219], ["O", 0.8011, 0.9146, 0.7081], ["O", 0.3909, 0.3768, 0.8195], ["O", 0.7953, 0.1901, 0.6648], ["O", 0.1612, 0.6126, 0.7173], ["Al", 0.7546, 0.5986, 0.8862], ["O", 0.0572, 0.7126, 0.7549], ["O", 0.5923, 0.6146, 0.8134], ["Al", 0.766, 0.1728, 0.8881], ["O", 0.9318, 0.0091, 0.8653], ["O", 0.2286, 0.7499, 0.9185], ["O", 0.6575, 0.6173, 0.9174], ["Al", 0.5489, 0.6858, 0.9378], ["O", 0.6217, 0.9599, 0.805], ["O", 0.0118, 0.8554, 0.7058], ["N", 0.7254, 0.3739, 0.6702], ["O", 0.9365, 0.3484, 0.8903], ["Al", 0.1974, 0.8241, 0.7762], ["O", 0.8232, 0.6656, 0.6674]]}, "definitions": "The barrier for holes is the channel's valence edge less the insulator's, and that for electrons is the insulator's conduction edge less the channel's. By our own rule, the glass's valence edge passes over one filled level for every 20 anions, which in oxides usually puts it 0.2 to 0.7 eV under the highest, and with nitrogen can put it further. Its conduction edge passes over up to as many empty levels that are spread over fewer than ten atoms.", "run_times": ["r²SCAN and HSE06 on the channel's crystal (4 atoms): 11 s on 16 vCPUs (Intel Xeon).", "melt, quench and vibrations of the glass with PET-MAD, 6 runs (126 atoms): 1,116 to 2,886 s each on 4 vCPUs (AMD EPYC, Intel Xeon).", "r²SCAN relaxation of the glass in the DFT code, 6 runs (126 atoms): 120 to 196 s each on 16 vCPUs (AMD EPYC, Intel Xeon).", "levels of the glass in the DFT code, once with HSE06 and twice with dielectric-dependent PBE0, 6 runs (126 atoms): 139 to 372 s each on 16 vCPUs (AMD EPYC).", "melt and quench of the insulator on the channel with PET-MAD, 10 runs (303 atoms): 729 to 2,901 s each on 16 vCPUs (AMD EPYC, Intel Xeon).", "r²SCAN relaxation of the stack in the DFT code, 10 runs (393 atoms): 311 to 972 s each on 16 vCPUs (AMD EPYC, Intel Xeon)."]}